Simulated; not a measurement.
{"what": "The passage of one W atom through monolayer h-BN with a six-atom hole (one ring) whose 6 rim atoms each carry one H.", "series": ["Metals through monolayer h-BN with a six-atom hole (one ring) whose 6 rim atoms each carry one H (the metal changes)", "W through openings in monolayer h-BN (the opening changes)", "W through sheets with a six-atom hole (one ring) whose 6 rim atoms each carry one H (the sheet changes)"], "method": "Plane-wave PAW DFT in our DFT code, with a smooth cutoff about 510 eV, Gaussian smearing of 0.01 eV, a dipole correction and a search for lower electronic states at each minimum and top. Structures, and every value that names no other method, are from r²SCAN+rVV10 on Γ alone, at its own lattice constant. The values of HSE06+rVV10, rev-vdW-DF2, RPBE are single points at those structures, and not their own minima or saddles. HSE06's rVV10 has our DFT code's own fitted damping. RPBE has no dispersion. The periodic cell is neutral, with one guest, and the sheet free-standing, with no substrate, metal film or field. Energies are static, with no zero-point or thermal terms, and with collinear spin and no spin–orbit coupling.", "search": "The learned potential PET-MAD-S 1.6 proposed the structures: it dropped the atom on up to ten spots of each face (or of one, where they're alike) and put it at 16 random places in the sheet, all within 3.5 Å of the defect's middle, and relaxed 2 ways through, of which 1 had its minima relaxed in DFT. The minima and tops given here were then relaxed in r²SCAN+rVV10, with every atom free and the cell fixed, the tops by a climbing elastic band. The atom was also dropped into the widest channel in r²SCAN+rVV10 itself. The path is the lowest over all those hops, which may be joined through copies by symmetry. Hops that looked far lower than the highest weren't climbed. No path was tried on which the atom stays behind in place of one of the sheet's, so a lower route may exist.", "lab_check": "The barriers are unchecked, as we found no measured one for a metal's passage through a known opening. Against related measurements, mostly on supported sheets or bulk crystals, r²SCAN+rVV10 missed two of our marks. Taking a top under the free atom's energy plus 0.3 eV as passable, it gave 4 of 5 reported outcomes (3 of them inferred with DFT's help), but not the only one that was blocked, Au at bilayer silica. For K on graphene it gave a binding 46% (0.46 eV) stronger, and a height just over 7% lower, than those on graphite, against marks of 25% and 7%. It met our marks on 6 bond lengths in graphene's holes (1.2% off on average; 4 are EXAFS fits of N-doped carbon powders) and on adatoms' sites and magnetism (5 of 6 right, but not Co's site).", "known_errors": "The search can miss a lower path or minimum. A second one, with other random starts and twice the effort, moved 5 of 58 random cases' barriers by over 0.1 eV: one down by 0.4 eV (53%), and four up by 8 to 14%. Another learned potential led DFT to a barrier over 0.1 eV lower in 2 of 27 (by 4 to 5%), and to such a deeper minimum in 1 of 28 (by 7% of its binding). Cells about twice as large moved 10 barriers by 0.05 eV on average (1.5% of their mean, but 45% of the smallest), and their binding energies by up to 7%, though the cases that depend most on the k-mesh weren't among them. In 4 cases VASP, on the same structures, differed by up to 0.02 eV in the barrier (at most 8%) and up to 0.13 eV in the binding energy (29% of that one).", "definitions": "A minimum counts if the guest has pulled none of the sheet's atoms from its place and lies within 4.3 Å of the defect's axis, or else only where no other was found. A landing is the lowest such one that an atom dropped from that side relaxed into, which can lie within the sheet, or at which the proposed paths stopped at over 0.5 Å from the middle on that side, if the way from there has the same top. A barrier is the path's top over that landing, so it leaves out the energy to get away again afterwards. The binding energy is the free atom's and the empty sheet's, less that of the deepest minimum that counts, which needn't lie on the path. A height is over the sheet's middle plane, as that lies about the atom. The solid metal is bcc W.", "doubts": ["Some of these results are doubtful; see the notes after them."], "empty_sheet": {"cell": "B33N33H6", "unstrained_lattice_constant_A": 2.499, "faces_are_alike": true, "widest_straight_channel_radius_to_the_nuclei_A": 1.73, "buckling_A": 0.03, "cell_moment_muB": {"r²SCAN+rVV10": 0.0, "HSE06+rVV10": 0.0, "rev-vdW-DF2": 0.0, "RPBE": 0.0}, "highest_filled_and_lowest_empty_level_from_the_upper_vacuum_eV": {"r²SCAN+rVV10": [-6.09, -1.19], "HSE06+rVV10": [-6.64, -1.07]}, "about": "This is the lowest form that was found from starts near the plain cut. One whose atoms have hopped to other sites could be lower.", "largest_move_as_the_opening_relaxed_A": 0.18}, "free_atom_moment_muB": {"r²SCAN+rVV10": 6.0, "HSE06+rVV10": 6.0, "rev-vdW-DF2": 6.0, "RPBE": 6.0}, "outcome": "A trap lies on the path, out of which the atom has to climb about 3.1 eV in r²SCAN+rVV10, more than the barrier from above. In r²SCAN+rVV10 the cell's moment is 6 μB at the upper landing and 4 at the top, so the barrier assumes that the spin changes freely on the way.", "energies": {"barrier_from_above_eV": {"r²SCAN+rVV10": 0.28, "HSE06+rVV10": 0.28, "rev-vdW-DF2": 0.07, "RPBE": 0.22}, "binding_energy_eV": {"r²SCAN+rVV10": 0.48, "HSE06+rVV10": 0.42, "rev-vdW-DF2": 0.47, "RPBE": 0.01}, "top_over_the_free_atom_eV": {"r²SCAN+rVV10": -0.19, "HSE06+rVV10": -0.13, "rev-vdW-DF2": -0.4, "RPBE": 0.21}, "deepest_minimum_over_the_solid_metal_eV": {"r²SCAN+rVV10": 7.88}, "top_over_the_solid_metal_eV": {"r²SCAN+rVV10": 8.17}, "deepest_minimum_over_an_adatom_on_the_perfect_sheet_eV": {"r²SCAN+rVV10": -0.13, "HSE06+rVV10": -0.09, "rev-vdW-DF2": -0.13, "RPBE": -0.13}, "top_over_an_adatom_on_the_perfect_sheet_eV": {"r²SCAN+rVV10": 0.15, "HSE06+rVV10": 0.19, "rev-vdW-DF2": -0.06, "RPBE": 0.09}}, "agreement": {"barrier_from_above": "The 4 functionals span 0.21 eV (75% of r²SCAN+rVV10's value), and agree on the sign.", "binding_energy": "The 4 functionals span 0.47 eV (98% of r²SCAN+rVV10's value), and agree on the sign.", "top_over_the_free_atom": "The 4 functionals span 0.61 eV (321% of r²SCAN+rVV10's value), and differ in sign."}, "landing_from_above": {"height_A": 2.23, "nearest_neighbours_A": {"H": [2.47], "B": [2.58]}, "guest_hirshfeld_moment_muB": 5.39, "guest_bader_charge_e": 0.16, "largest_move_of_a_sheet_atom_A": 0.38, "cell_moment_muB": {"r²SCAN+rVV10": 6.0, "HSE06+rVV10": 6.0, "rev-vdW-DF2": 6.0, "RPBE": 6.0}, "highest_filled_and_lowest_empty_level_from_the_upper_vacuum_eV": {"r²SCAN+rVV10": [-4.36, -2.33], "HSE06+rVV10": [-4.84, -2.48]}}, "top_of_the_path": {"height_A": 1.75, "nearest_neighbours_A": {"H": [1.95], "B": [2.33]}, "guest_hirshfeld_moment_muB": 3.81, "guest_bader_charge_e": 0.31, "largest_move_of_a_sheet_atom_A": 0.33, "cell_moment_muB": {"r²SCAN+rVV10": 4.0, "HSE06+rVV10": 6.0, "rev-vdW-DF2": 4.0, "RPBE": 4.0}, "highest_filled_and_lowest_empty_level_from_the_upper_vacuum_eV": {"r²SCAN+rVV10": [-4.08, -3.14], "HSE06+rVV10": [-4.22, -2.91]}, "energy_of_bending_the_sheet_alone_eV": 0.42}, "lower_minimum_with_an_atom_of_the_sheet_out_of_its_place": {"under_the_deepest_that_counts_eV": 2.77, "height_A": -0.09, "from_the_axis_A": 1.04, "nearest_neighbours_A": {"H": [1.72, 1.72, 1.98], "N": [1.95], "B": [2.22]}, "sheet_bonds_opened": ["H–N from 1.00 to 3.11 Å", "B–H from 1.20 to 3.27 Å"]}, "path": {"about": "From above to below, in r²SCAN+rVV10. Energies count from the landing from above, and the images' include the smearing's entropy.", "steps": [{"minimum_eV": 0.0, "height_A": 2.23, "nearest_neighbours_A": {"H": [2.47], "B": [2.58]}}, {"hop": "climbed", "top_eV": 0.28, "images_height_A": [2.23, 1.75, 1.26, 1.1, 1.01, 0.95, 0.63, 0.37, 0.32], "images_eV": [0.0, 0.28, -0.18, -0.27, -0.31, -0.3, -0.21, -0.41, -0.47], "images_cell_moment_muB": [6.0, 4.0, 4.0, 4.0, 4.0, 4.0, 4.0, 2.0, 2.0], "its_dips_relaxed": [{"minimum_eV": -0.46, "height_A": 0.31, "nearest_neighbours_A": {"H": [1.69, 1.82], "N": [2.14], "B": [2.45, 2.45]}}]}, {"minimum_eV": -0.47, "height_A": 0.32, "nearest_neighbours_A": {"H": [1.69, 1.82], "N": [2.14], "B": [2.45, 2.46]}}, {"hop": "climbed", "top_eV": -0.17, "images_height_A": [0.32, 0.27, 0.08, -0.12, -0.18, -0.25, -0.39, -0.88], "images_eV": [-0.47, -0.17, -0.37, -2.0, -2.6, -2.67, -2.53, -2.36], "images_cell_moment_muB": [2.0, 2.0, 2.0, 2.0, 2.0, 2.0, 2.0, 2.0], "its_dips_relaxed": [{"minimum_eV": -2.68, "height_A": -0.24, "nearest_neighbours_A": {"H": [1.71, 1.73, 1.97], "N": [1.97], "B": [2.23]}}]}, {"minimum_eV": -2.36, "height_A": -0.88, "nearest_neighbours_A": {"H": [1.7, 1.71], "N": [1.96], "B": [2.16]}}, {"hop": "not climbed, as it looked far lower than the highest"}, {"minimum_eV": -2.77, "height_A": -0.09, "nearest_neighbours_A": {"H": [1.72, 1.72, 1.98], "N": [1.95], "B": [2.22]}}, {"hop": "climbed", "top_eV": -1.99, "images_height_A": [-0.09, -0.08, 0.11, -0.2, 0.11, 0.11, 0.23, 0.38, 0.88], "images_eV": [-2.77, -2.79, -2.63, -1.99, -2.58, -2.64, -2.68, -2.45, -2.36], "images_cell_moment_muB": [2.0, 2.0, 2.0, 2.0, 2.0, 2.0, 2.0, 2.0, 2.0], "its_dips_relaxed": [{"minimum_eV": -2.68, "height_A": 0.23, "nearest_neighbours_A": {"H": [1.7, 1.73, 1.98], "N": [1.97], "B": [2.23]}}]}, {"minimum_eV": -2.36, "height_A": 0.88, "nearest_neighbours_A": {"H": [1.7, 1.71], "N": [1.96], "B": [2.16]}}, {"hop": "climbed", "top_eV": -0.17, "images_height_A": [0.88, 0.32, 0.23, 0.24, 0.2, 0.11, -0.13, -0.27, -0.32], "images_eV": [-2.36, -2.53, -2.68, -2.68, -2.48, -1.8, -0.32, -0.17, -0.47], "images_cell_moment_muB": [2.0, 2.0, 2.0, 2.0, 2.0, 2.0, 2.0, 2.0, 2.0], "its_dips_relaxed": [{"minimum_eV": -2.68, "height_A": 0.23, "nearest_neighbours_A": {"H": [1.7, 1.73, 1.98], "N": [1.97], "B": [2.23]}}]}, {"minimum_eV": -0.47, "height_A": -0.32, "nearest_neighbours_A": {"H": [1.69, 1.82], "N": [2.14], "B": [2.44, 2.46]}}, {"hop": "a copy of another by symmetry", "top_eV": 0.28, "images_height_A": [-0.32, -0.37, -0.63, -0.95, -1.01, -1.1, -1.26, -1.75, -2.23], "images_eV": [-0.47, -0.41, -0.21, -0.3, -0.31, -0.27, -0.18, 0.28, 0.0], "images_cell_moment_muB": [2.0, 2.0, 4.0, 4.0, 4.0, 4.0, 4.0, 4.0, 6.0], "its_dips_relaxed": [{"minimum_eV": -0.46, "height_A": -0.31, "nearest_neighbours_A": {"H": [1.69, 1.82], "N": [2.14], "B": [2.45, 2.45]}}]}, {"minimum_eV": 0.0, "height_A": -2.23, "nearest_neighbours_A": {"H": [2.47], "B": [2.58]}}], "crosses_this_far_from_the_axis_A": 1.0}, "structures": {"about": "Cartesian positions in Å, from r²SCAN+rVV10, of the guest and of 24 of the sheet's atoms about its way.", "cell": [[14.996, 0.0, 0.0], [-7.498, 12.987, 0.0], [0.0, 0.0, 14.0]], "empty": ["B -1.25 3.62 0.00", "N 0.00 2.95 0.00", "B 2.51 -2.89 0.01", "N 2.56 -1.48 0.01", "B 2.53 1.46 0.01", "N 3.75 0.73 0.01", "B 1.25 3.62 0.00", "N 2.51 2.89 0.01", "B 3.76 -0.72 0.01", "N -3.75 0.73 -0.01", "B -2.51 -2.89 -0.01", "N -1.25 -3.62 -0.01", "B -3.76 -0.72 -0.01", "N -2.56 -1.48 -0.02", "B -2.53 1.46 -0.01", "N -2.51 2.89 0.00", "B 0.00 -2.92 0.00", "N 1.25 -3.62 0.00", "H 0.00 -1.73 -0.01", "H -1.69 -0.97 -0.02", "H -1.50 0.86 -0.01", "H 0.00 1.95 0.01", "H 1.50 0.86 0.01", "H 1.69 -0.97 0.02"], "landing_from_above": ["W -1.40 0.81 2.09", "B -1.25 3.62 -0.13", "N 0.00 2.96 -0.17", "B 2.51 -2.89 0.12", "N 2.55 -1.47 0.17", "B 2.53 1.46 0.05", "N 3.75 0.73 0.09", "B 1.25 3.62 -0.06", "N 2.51 2.89 0.00", "B 3.76 -0.72 0.12", "N -3.76 0.72 -0.13", "B -2.51 -2.90 -0.07", "N -1.25 -3.62 -0.01", "B -3.76 -0.73 -0.13", "N -2.56 -1.48 -0.18", "B -2.52 1.45 -0.15", "N -2.50 2.89 -0.13", "B 0.00 -2.92 0.04", "N 1.24 -3.61 0.09", "H -0.01 -1.72 0.05", "H -1.69 -0.99 -0.27", "H -1.49 0.86 -0.38", "H 0.01 1.96 -0.26", "H 1.49 0.87 0.06", "H 1.68 -0.97 0.19"], "top_of_the_path": ["W -1.04 0.60 1.77", "B -1.25 3.63 -0.06", "N 0.00 2.96 -0.18", "B 2.50 -2.89 0.06", "N 2.55 -1.47 0.08", "B 2.53 1.46 -0.01", "N 3.75 0.73 0.03", "B 1.26 3.63 -0.08", "N 2.51 2.89 -0.05", "B 3.75 -0.72 0.06", "N -3.75 0.72 0.01", "B -2.51 -2.90 -0.09", "N -1.25 -3.62 -0.06", "B -3.77 -0.73 -0.07", "N -2.57 -1.48 -0.18", "B -2.52 1.46 0.18", "N -2.50 2.89 0.02", "B 0.00 -2.92 -0.02", "N 1.24 -3.61 0.03", "H -0.01 -1.72 -0.03", "H -1.70 -1.00 -0.33", "H -1.44 0.83 -0.13", "H 0.02 1.97 -0.32", "H 1.49 0.87 -0.02", "H 1.68 -0.97 0.09"]}, "notes_on_the_results": {"doubts": ["The top is a crossing of two electronic states, and not a smooth saddle. Other functionals would put that crossing elsewhere, so their single points there are probably too low."]}, "run_times": ["relaxation with r²SCAN+rVV10 in our DFT code (2 atoms): 4 s on 8 vCPUs (AMD EPYC).", "starting structures, relaxed by the learned potential PET-MAD-S 1.6 (72 atoms): 82 s on 4 vCPUs (AMD EPYC).", "r²SCAN+rVV10 relaxations in our DFT code, with searches for lower electronic states, 18 runs (72 to 73 atoms): 33 to 914 s each on 16 vCPUs (AMD EPYC, Intel Xeon).", "a search for resting places and paths, by the learned potential PET-MAD-S 1.6 (73 atoms): 2,587 s on 8 vCPUs (AMD EPYC).", "r²SCAN+rVV10 climbing elastic band in our DFT code, with a search for lower electronic states at its top, 4 runs (73 atoms): 1,432 to 2,524 s each on 16 vCPUs (AMD EPYC, Intel Xeon).", "single points in our DFT code, with searches for lower electronic states, by r²SCAN+rVV10, rev-vdW-DF2, RPBE, 4 runs (1 to 73 atoms): 49 to 198 s each on 16 vCPUs (AMD EPYC).", "HSE06+rVV10 single point in our DFT code, started from r²SCAN+rVV10's, with searches for lower electronic states, 4 runs (1 to 73 atoms): 19 to 32 s each on one H200.", "single points in our DFT code, with searches for lower electronic states, by r²SCAN+rVV10 (72 atoms): 26 s on 16 vCPUs (AMD EPYC).", "r²SCAN+rVV10 relaxation of the solid metal in our DFT code (1 atoms): 9 s on 8 vCPUs (AMD EPYC)."]}